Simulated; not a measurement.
{"formula": "Nb3Mn2Co7", "space_group": "R-3m", "property": "magnetocrystalline anisotropy and orbital moments", "method": {"name": "r²SCAN with spin–orbit coupling, in the projected form, by second variation, summed by tetrahedra, without the spins' canting", "program": "dft", "known_error": "On 20 ferromagnetic metals in our tests, given their measured structures and orders, it had the measured easy direction for 16 and the anisotropy constant within a factor of two for 10, but another order can reverse its sign. r²SCAN has no unique form for spins that can tilt. On 60 random magnets with small cells, in the DFT code but with smearing, older PAW data and coarser k-meshes, the spin–orbit part in its multicollinear form, which we trust less, differed from the projected form's by a median of 21%, and had the other sign for 6."}, "notes": ["These values belong to the calculated collinear order, which may well not be the real one, and another order would have others.", "The anisotropy field is 2K/M, the magnetic hardness is √(K/μ₀M²), and the bound on the energy product is for a coercivity as large as that field.", "The anisotropy is for 0 K, and includes the dipolar energy. We haven't tested the orbital moments against measurements.", "An element's sites are numbered as they come in the structure.", "The remaining notes are on the crystal's structure and ground state.", "r²SCAN puts the magnetic metals Cr, Fe and Co too low in energy beside many of their compounds, so one that has been made can seem unstable, most of all where that element is among its competing phases.", "r²SCAN can give a metal moments that are too large, or that the real one lacks, and can choose the wrong order."], "values": {"anisotropy_constant_MJ_per_m3": 2.2, "anisotropy_energy_meV_per_magnetic_atom": 0.24, "easy_axis": "c", "direction_is_clear_of_the_k_point_error": true, "anisotropy_field_T": 5.0, "magnetic_hardness_parameter": 1.49, "bound_on_the_energy_product_kJ_per_m3": 246, "spin_magnetisation_T": 1.11, "orbital_moments_μB": {"spins along c": {"Nb1": -0.018, "Nb2": -0.024, "Mn": 0.013, "Co1": 0.111, "Co2": 0.088}, "spins along a": {"Nb1": -0.025, "Nb2": -0.011, "Mn": 0.018, "Co1": 0.071, "Co2": 0.07}}}, "structure": {"cell": {"a": 4.817, "c": 23.328}, "sites": [["Nb", "3a", 0, 0, 0], ["Nb", "6c", 0, 0, 0.1437], ["Mn", "6c", 0, 0, 0.3341], ["Co", "3b", 0, 0, 0.5], ["Co", "18h", 0.1645, 0.8355, 0.2467]], "relaxed_in": "r²SCAN", "starting_structure": "a calculated one from the Alexandria database"}, "ground_state": {"method": "r²SCAN", "program": "dft", "energy_above_hull_meV_per_atom": 162, "magnetic_order": "ferrimagnetic"}, "notes_on_the_results": {"notes": ["Spin–orbit coupling is added to the collinear state by second variation. In r²SCAN the spin moments within atomic spheres are Nb1 −1.01, Nb2 −0.07, Mn 3.08, Co1 1.81, Co2 1.56 μB. The magnetic atoms are taken to be those of Mn, Co1 and Co2.", "The easy axis is c. Spins at right angles to it, along a, cost 0.238 meV per magnetic atom more, so K = 2.20 MJ/m³, to within about 0.09 from the k-points and how they are summed.", "In meV per magnetic atom, the energy along a less that along c is made of +0.197 from spin–orbit coupling in second variation with smearing, +0.019 from removing the smearing and +0.022 from the dipolar fields between the atoms (without a sample's shape). Half the change in each element's spin–orbit energy is Nb +0.035, Mn −0.055, Co +0.214. That splits what two elements cause together equally between them, and would add up to the first part if second order were exact.", "Orbital moments are means over a site's atoms, projected on orthogonalised (Löwdin) atomic orbitals, in second variation, and positive where parallel to the atom's spin.", "The dipolar part is summed over the spin density of the run without spin–orbit coupling. It leaves out each atom's field on itself, taking an atom to be all the points that lie nearest to it. With touching spheres as the atoms, it would be +0.023 meV per magnetic atom, in place of +0.022.", "In its projected form, r²SCAN sees the spin density only along the direction that is being tested, so a tilt of the spins away from that direction has no exchange field. Symmetry lets the spins cant when they lie along some of these directions. The projected form leaves out the energy of that canting, which can exceed the whole anisotropy, and reverse its sign.", "The finest k-mesh has 2,048 points. The directions' energies are summed on it by tetrahedra, which have no smearing but converge more slowly with the k-mesh. The density, the spin and orbital moments and the elements' shares have a Gaussian smearing of 0.1 eV. The PAW data and the cutoff, of 561 eV, are the defaults of the DFT code."]}, "run_times": {"this_property": ["r²SCAN single point (12 atoms, 256 k-points, spin-polarised): 26 s on 4 vCPUs (Intel Xeon).", "NumPy and SciPy, dipolar sum over the spin density: 5 s on 4 vCPUs (Intel Xeon).", "r²SCAN single point with force-theorem magnetic anisotropy, continued from the converged state (12 atoms, 256 k-points, 2,048-point k-mesh for the non-self-consistent bands, spin-polarised): 4.6 min on 4 vCPUs (Intel Xeon).", "Together these used 20 vCPU-minutes."]}}